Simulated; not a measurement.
{"formula": "La2Au2Sn", "space_group": "P4/mbm", "property": "electric field gradients and quadrupole couplings", "method": {"name": "r²SCAN", "program": "dft", "known_error": "These runs use's own PAW data, which differ from the ground state's."}, "notes": ["The gradients are for atoms at rest. Vzz is the tensor's principal value of largest size. A coupling is the size of eQVzz/h, for the isotope's tabulated quadrupole moment Q (Stone, IAEA, INDC(NDS)-0833, 2021).", "Spin–orbit coupling is left out, which can move the gradients at and beside Au and Sn. In our tests it moved some heavy elements' by next to nothing, and Bi's in Bi₂Se₃ by over half."], "caution": "Some of these results are doubtful; see the notes after them.", "structure": {"cell": {"a": 8.141, "c": 4.031}, "sites": [["La", "4g", 0.1757, 0.6757, 0], ["Au", "4h", 0.3758, 0.8758, 0.5], ["Sn", "2b", 0, 0, 0.5]], "relaxed_in": "r²SCAN", "starting_structure": "a calculated one from the Open Quantum Materials Database"}, "values": {"sites": {"La": {"Vzz_1e21_V_per_m2": 3.32, "asymmetry": 0.73, "isotope": "139La", "quadrupole_coupling_size_MHz": 16.5, "highest_NQR_line_MHz": 3.34}, "Au": {"Vzz_1e21_V_per_m2": 21.5, "asymmetry": 0.33, "Vzz_axis": "along c", "isotope": "197Au", "quadrupole_coupling_size_MHz": 284, "highest_NQR_line_MHz": 145}, "Sn": {"Vzz_1e21_V_per_m2": 0.26, "asymmetry": 0.0}}}, "ground_state": {"method": "r²SCAN", "program": "dft", "energy_above_hull_meV_per_atom": 8, "magnetic_order": "none"}, "notes_on_the_results": {"notes": ["By Löwdin's projections in the DFT code, Au's d orbitals hold 9.57 electrons, and dxy + dx²−y² − (dxz + dyz)/2 − dz² is +0.01, with z along the axis of Vzz. These counts move charge from anions to cations, so they compare only between sites with like neighbours, and to about 0.03 electron. A positive imbalance makes Vzz more positive, but uneven p orbitals, which aren't counted, often outweigh it.", "The gradient at Au is less sure than the known error says. Those of linear gold(I) were 11 to 38% too small, and those of square-planar gold(III) up to 1.9 mm/s off, most of all where the measured one is near zero.", "At La and Sn, a coarser mesh of k-points may change the gradient by up to a quarter, or by 0.04 × 10²¹ V/m² where it is small."]}, "run_times": {"this_property": ["r²SCAN single point with electric field gradients (10 atoms, 1,372 k-points): 3.0 min on 4 vCPUs (Intel Xeon).", "r²SCAN single point with electric field gradients on a coarser k-mesh as a check (10 atoms, 704 k-points): 46 s on 4 vCPUs (Intel Xeon).", "r²SCAN single point (10 atoms, 350 k-points): 39 s on 4 vCPUs (AMD EPYC).", "Together these used 18 vCPU-minutes."]}}